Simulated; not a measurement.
{"formula": "Ni8Pt", "space_group": "I4/mmm", "property": "relaxed structure and formation energy", "method": {"name": "r²SCAN", "program": "dft", "known_error": "On magnetic metals in our tests, it missed measured formation enthalpies by 0.08 eV per atom and volumes by 2% on average. Its competing phases and elements may have used one too. Put on one zero, their energies agreed within 0.13 meV per atom in nine of ten, but about one magnetic run in fifty ended in another state."}, "notes": ["A learned potential took the relaxation's first steps, and DFT finished it. No distortion of lower symmetry was looked for, except any that an order of spins or orbitals brings, so the crystal may be unstable against one.", "The values with spin–orbit coupling rest on a further run, with no atom moved and the spins started along c. All the others leave it out.", "The hull is built from a list of measured and predicted phases of these elements, in the same method. Most of those were relaxed by a learned potential and then loosely by DFT, which in a few left the potential's cell as it was.", "In our tests the cohesive energies of 22 transition metals missed by 0.4 eV per atom on average, and a compound carries its elements' errors in proportion.", "The states at the Fermi level are averaged over about 0.1 eV.", "A label such as Ni1 counts that element's sites, in the structure's order.", "The formation energy is relative to ferromagnetic fcc Ni and fcc Pt.", "Our list of phases has no other structure of this formula, so none was compared.", "r²SCAN can give a metal moments that are too large, or that the real one lacks, and can choose the wrong order."], "structure": {"cell": {"a": 7.515, "c": 3.545}, "sites": [["Ni", "8h", 0.3285, 0.3285, 0], ["Ni", "8i", 0.3382, 0, 0], ["Pt", "2a", 0, 0, 0]], "relaxed_in": "r²SCAN", "before_relaxation": {"source": "a calculated one from the Alexandria database", "space_group": "I4/mmm", "cell": {"a": 7.599, "c": 3.579}, "sites": [["Ni", "8h", 0.3288, 0.3288, 0], ["Ni", "8i", 0.3379, 0, 0], ["Pt", "2a", 0, 0, 0]]}}, "values": {"formation_energy_eV_per_atom": -0.032, "energy_above_hull_meV_per_atom": 8, "cohesive_energy_eV_per_atom": 4.8, "band_gap_eV": 0.0, "states_at_fermi_level_per_eV_per_atom": 1.19, "unenhanced_sommerfeld_coefficient_mJ_per_K2_per_mol_of_atoms": 2.8, "density_g_per_cm3": 11.02, "volume_Å3_per_atom": 11.12, "magnetic_order": "ferromagnetic", "kind_of_order_is_decided_in_this_method": true, "net_moment_μB_per_formula_unit": 6.5, "formation_energy_with_spin_orbit_eV_per_atom": -0.03, "band_gap_with_spin_orbit_eV": 0.0, "states_at_fermi_level_with_spin_orbit_per_eV_per_atom": 1.21, "dimensions_of_bonding": 3, "is_polar": false, "nearest_neighbours_Å": {"Ni–Ni": 2.43, "Ni–Pt": 2.54}, "neighbours": {"Ni1": "10 Ni at 2.43 to 2.58 Å and 2 Pt at 2.54 Å [cuboctahedron]", "Ni2": "11 Ni (1 at 2.43, 6 at 2.47 and 4 at 2.52 Å) and 1 Pt at 2.54 Å [cuboctahedron]", "Pt": "12 Ni at 2.54 Å [cuboctahedron]"}, "shortest_distances_of_other_pairs_Å": {"Pt–Pt": 3.55}, "lowest_mixture_of_other_formulas": [{"formula": "Ni", "share_of_atoms": 0.556}, {"formula": "Ni3Pt", "space_group": "Pm-3m", "share_of_atoms": 0.444, "formation_energy_eV_per_atom": -0.09, "structure_is_from": "the Materials Project"}], "energy_above_that_mixture_meV_per_atom": 8}, "notes_on_the_results": {"notes": ["The relaxed crystal is itself among the listed phases, one from Alexandria."]}, "run_times": {"relaxation_and_ground_state": ["The learned potential PET-OMat, first guess at the structure, which DFT may not use (9 atoms): 11 s on 4 vCPUs (AMD EPYC).", "r²SCAN single point, 5 runs (9 atoms): from 8 s (648 k-points, light settings) to 35 s (1,029 k-points, spin-polarised) on 4 vCPUs (AMD EPYC), summing to 85 s.", "r²SCAN single point, 4 runs (spin-polarised): from 13 s (18 atoms, 324 k-points, light settings) to 33 s (36 atoms, 160 k-points, light settings) on 16 vCPUs (AMD EPYC), summing to 85 s.", "r²SCAN relaxation, 3 runs (spin-polarised, 6 steps): from 13 s (9 atoms, 375 k-points) to 20 s (18 atoms, 192 k-points) on 16 vCPUs (AMD EPYC), summing to 46 s.", "r²SCAN single point, 3 runs (9 atoms, 648 k-points, spin-polarised, light settings): 41 to 63 s each on 4 vCPUs (AMD EPYC), summing to 2.6 min.", "r²SCAN single point, 4 runs (spin-polarised, light settings): from 22 s to 2.8 min (both of those: 18 atoms, 324 k-points) on 16 vCPUs (AMD EPYC), summing to 7.0 min.", "r²SCAN single point with band energies (9 atoms, 1,029 k-points, bands at 229 k-points, spin-polarised): 23 s on 16 vCPUs (AMD EPYC).", "r²SCAN single point with density of states (9 atoms, 192 k-points, 1,536-point k-mesh for the density of states, spin-polarised): 10 s on 16 vCPUs (AMD EPYC).", "r²SCAN+SOC single point with density of states (9 atoms, 192 k-points, 1,536-point k-mesh for the density of states): 91 s on 16 vCPUs (AMD EPYC).", "Together these used 3.3 vCPU-hours."]}}